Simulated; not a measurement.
{"step": "Mo(acac)3* → Mo(acac)2* + acac*", "covered_by": "H*, 16 in the cell, or 9.1 a nm²", "abbreviations": {"acac": "acetylacetonate, C5H7O2"}, "face": "Mo(110)", "about": "Part of a network of reactions for the thermal atomic layer deposition of Mo on itself. The slab was cut from the crystal at rev-vdW-DF2's lattice (a = 3.149 Å), and is 6.7 Å thick, with its lowest 50% of atoms held. In rev-vdW-DF2's tests of this slab with Cl, CO and an adatom, a finer k-mesh than the energies' moved an energy of adsorption by up to 0.03 eV (1.5%), a wider cell (where the site was the same) by 0.02 eV (0.8%), and more held layers by 0.02 eV (0.9%), where the percentages are of those energies' mean size. ", "method": "Plane-wave PAW DFT in our DFT code. rev-vdW-DF2 made the structures and vibrations, from starts that learned potentials proposed, and r²SCAN+rVV10, optB88-vdW and RPBE are single points on those structures. optB88-vdW is close kin to rev-vdW-DF2, so their agreement shows little. RPBE has no dispersion, so it binds large fragments too weakly, to the slab and to each other. A star marks what is adsorbed. Energies are electronic, with no zero-point energy unless they say so. PET-MAD ran with D3 dispersion. The slab is Mo100, with its lowest 50 atoms held, in a cell of 1.75 nm² by 27.5 Å, with a dipole correction. Its k-mesh is 2×2 shifted for structures and 3×3 for energies, which are extrapolated from a Gaussian smearing of 0.2 eV. Each energy had a search for lower electronic states. rev-vdW-DF2's also tested for a magnet, and the other methods have spin only where it found one. In a bond or a structure the slab's atoms are marked (s) and the layer's (l), and z is from the slab's highest atom under the layer alone. Atoms count as bonded within 1.22 times the sum of their covalent radii plus 0.1 Å, and hollows of different stacking aren't told apart. Wavenumbers are with the slab held still, so by the reduced mass the stretch of a bond to one of its atoms is too low, by up to about half where that atom is much the lighter. The layer is held still too, so the stretch of a heavy atom's bond to one of its light atoms can be several times too low. The layer's copies are spectators, and whatever the equation names is added to them. Every structure has that same count, which stay whole on the slab but are arranged anew, and its energy is taken against the layer alone, as its own search arranged it, which needn't be the lowest way. What is added can squeeze the spectators into the rest of a small cell, which can cost more than on a wide face at this coverage. Only a metal atom that is added, bare or in a complex, may bond to spectators, and not if one of its ligands is their like. Any other bond to one counts as another species, and so as another step. Whether such a layer would form, or last at a process's temperature, isn't tested here. Each reactant and product is at its lowest found, in a cell of its own with the whole layer. But Mo(acac)3* was sought by landing the free molecule, so a lower form may lie behind a barrier. A path may pass through such a form, and the values still count from the given one.", "the_layer_alone_in_rev-vdW-DF2": {"copies_by_their_bonds": {"H to 3 Mo": 16}}, "search": "The learned potential PET-MAD began 32 scans, tried tops in 112 further arrangements of the spectators, and refined the lowest. DFT tried 2 of its lowest paths, and a lower one may exist. Moves between sites, of the spectators too, are taken to be faster than the step.", "known_errors": ["Against 15 barriers of small molecules on Ru, Rh, Ir and NiAl, derived from measurements (three are those of functionals that match molecular beams, one of them RPBE), the mean absolute error was 0.41 eV (46% of the mean size) in rev-vdW-DF2, 0.50 (55%) in r²SCAN+rVV10, 0.35 (39%) in optB88-vdW and 0.16 (18%) in RPBE. On average rev-vdW-DF2 put the 7 from the gas 0.56 eV (77%) too low, the 5 splittings on the surface 0.29 eV (31%) too low and the 3 recombinations 0.28 eV (22%) too high. In rev-vdW-DF2, 29 differences between them of over 0.2 eV (0.87 on average) were 58% off, and 86% had the right sign. So rev-vdW-DF2 missed our pass mark (0.2 eV and 25%, with differences under 50% off and 85% right in sign). RPBE met it. Trends between faces are barely tested. No measured case had a halogen, a precursor or a large ligand, or was on Mo or a silicide.", "In all 26 whole reactions that were checked against tabulated enthalpies (of metal halides, carbonyls and RuO₄), all four methods put the way from the gaseous precursor to the film too far uphill, by a mean 1.6 to 1.9 eV a molecule (47% to 57% of the mean size). Their spread doesn't show this error, and how it's shared among the steps is unknown.", "That check is of clean faces. Among spectators only two values were checked, water's binding among O on Ru and CO's barrier to burning among O on Rh (with 0.44 of a layer, against the measured 0.5), and the mean absolute error was 0.18 eV (20% of the mean size) in rev-vdW-DF2, 0.33 (37%) in r²SCAN+rVV10, 0.18 (21%) in optB88-vdW and 0.27 (30%) in RPBE. These are too few for a pass.", "A lower arrangement may exist. A fragment that is no step's reactant has seldom had such a start.", "Of 161 random states and tops on covered faces, a search twice as long from another seed found one lower by over 0.1 eV for 29 (18%), by 1.12 eV at most, and only a higher one for 25. It found one for 1 of the 2 that had none.", "In 14 random cases with no spin in the narrower cells, VASP's r²SCAN+rVV10 gave the saddles' heights over their two ends within 0.008 eV of this program's on average (1.0% of their mean size), and 0.04 eV at worst."], "outcome": "The top is a saddle that was converged on DFT's forces, with a negative curvature along its mode. DFT relaxations from its two sides gave the structures before and after it. Those could stop at 0.05 eV/Å, so either may be a shelf and no true minimum.", "top_above_the_reactants_eV": {"covered": {"rev-vdW-DF2": 0.45, "r²SCAN+rVV10": 0.49, "optB88-vdW": 0.46, "RPBE": 0.24, "range": "0.25 eV, 61% of their mean size (0.04 eV without RPBE)"}, "clean": {"rev-vdW-DF2": 1.02, "r²SCAN+rVV10": 1.27, "optB88-vdW": 0.94, "RPBE": 1.58}}, "top_above_the_free_molecule_eV": {"covered": {"rev-vdW-DF2": -5.03, "r²SCAN+rVV10": -5.21, "optB88-vdW": -4.85, "RPBE": -0.37, "range": "4.84 eV, 125% of their mean size (0.36 eV without RPBE)", "signs": "agree"}, "clean": {"rev-vdW-DF2": -5.81, "r²SCAN+rVV10": -6.01, "optB88-vdW": -5.56, "RPBE": -0.41}}, "rise_of_the_top_from_the_clean_face_eV": {"rev-vdW-DF2": 0.78, "r²SCAN+rVV10": 0.81, "optB88-vdW": 0.71, "RPBE": 0.04, "range": "0.77 eV, 132% of their mean size (0.10 eV without RPBE)", "signs": "agree"}, "entrance": "PET-MAD pressed the molecule through the layer onto the slab and lifted it off in several ways, and DFT relaxed only the highest point of the lowest one or two, with the height of its centre held and springs that keep its bonds from stretching far, which can raise it. A point whose layer then moved by over 0.8 Å is passed over, so the easiest way in may be lower. It lay 3.5 Å from the slab, and at -0.72 eV against the free molecule in rev-vdW-DF2. So no clear barrier over the gas was seen, but the potential may hide one further in.", "rates": {"about": "By transition-state theory, at kT/h over the highest in free energy of the top and the two sides, with no tunnelling, diffusion or count of equivalent paths. Where two fragments meet, a constant is per site, and is to be multiplied by both coverages. The adsorbate's atoms vibrate harmonically on a rigid slab, with imaginary modes and those under 50 cm⁻¹ raised to that, which understates the entropy of what is loosely bound. They leave out the layer's own vibrations and the entropy of its arrangements. The products apart have no energy here, so no rise to them is counted.", "°C": [200, 300, 400], "forward": {"rev-vdW-DF2_zero_point_change_to_the_top_eV": -0.04, "rev-vdW-DF2_prefactor_over_the_top_at_300_°C_per_s": "7.2e+12", "log10_rate_constant_per_s": {"rev-vdW-DF2": [8.4, 9.2, 9.8], "r²SCAN+rVV10": [8.0, 8.9, 9.5], "optB88-vdW": [8.3, 9.1, 9.7], "RPBE": [10.7, 11.1, 11.4], "range": [2.7, 2.2, 1.9], "range_without_RPBE": [0.4, 0.3, 0.3]}}, "from_the_gas": {"about": "Of an ideal gas that is trapped at every collision, and then either leaves or takes this step, on 15 sites a nm². It assumes a free way to where the path begins, which may be a ready hole in the layer, so the real chance may be orders of magnitude lower.", "collisions_per_site_and_s_at_10_Pa": [4100.0, 3700.0, 3400.0], "log10_chance_per_collision_if_the_way_in_is_free": {"rev-vdW-DF2": [0.0, 0.0, 0.0], "r²SCAN+rVV10": [0.0, 0.0, 0.0], "optB88-vdW": [0.0, 0.0, 0.0], "RPBE": [-6.4, -7.2, -7.7], "range": [6.4, 7.2, 7.7], "range_without_RPBE": [0.0, 0.0, 0.0]}}}, "in_rev-vdW-DF2": {"apart": {"Mo(acac)3*": "Mo to 4 Mo; C to 2 Mo (×2); O to 2 Mo; C to 1 Mo (×4); O to 1 Mo (×4)"}, "along_the_path": {"before": {"eV_against_the_top_on_the_structures_mesh": -0.18, "parting_Mo1–O15_Å": 2.27, "bonded": "Mo to 4 Mo; C to 1 Mo (×5); O to 3 Mo; C to 2 Mo; O to 1 Mo (×4)"}, "top": {"eV_against_the_top_on_the_structures_mesh": 0.0, "parting_Mo1–O15_Å": 2.89, "bonded": "Mo to 4 Mo; C to 1 Mo (×3); O to 3 Mo; C to 2 Mo (×3); O to 1 Mo (×4)"}, "after": {"eV_against_the_top_on_the_structures_mesh": -0.2, "parting_Mo1–O15_Å": 3.5, "bonded": "Mo to 4 Mo; C to 1 Mo (×4); O to 2 Mo (×2); C to 2 Mo (×2); O to 1 Mo (×2)"}}, "at_the_top": {"bonds_to_the_slab_Å": {"Mo1–Mo(s)": [2.62, 2.66, 2.97, 3.03], "C6–Mo(s)": [2.24], "O7–Mo(s)": [2.08, 2.31, 2.52], "C8–Mo(s)": [2.44, 2.51], "C10–Mo(s)": [2.28, 2.69], "O15–Mo(s)": [2.08], "O29–Mo(s)": [2.5], "C34–Mo(s)": [2.48, 2.67], "O35–Mo(s)": [2.12], "C36–Mo(s)": [2.34], "C38–Mo(s)": [2.47], "O43–Mo(s)": [2.12]}, "own_bonds_Å": {"C2–C6": 1.5, "C6–O7": 1.38, "C6–C8": 1.45, "C8–C10": 1.49, "C10–C11": 1.52, "C10–O15": 1.4, "C16–C20": 1.5, "Mo1–O21": 2.07, "C20–O21": 1.29, "C20–C22": 1.4, "C22–C24": 1.4, "C24–C25": 1.5, "Mo1–O29": 2.04, "C24–O29": 1.31, "C30–C34": 1.52, "Mo1–O35": 2.03, "C34–O35": 1.4, "C34–C36": 1.46, "C36–C38": 1.42, "C38–C39": 1.51, "Mo1–O43": 2.07, "C38–O43": 1.39}, "bader_charge_e": -2.46, "bader_charges_e": {"Mo1": 1.34, "C2": 0.04, "C6": 0.38, "O7": -1.1, "C8": -0.23, "C10": 0.31, "C11": 0.03, "O15": -1.06, "C16": 0.02, "C20": 0.72, "O21": -1.13, "C22": -0.04, "C24": 0.68, "C25": 0.02, "O29": -1.16, "C30": 0.02, "C34": 0.27, "O35": -1.06, "C36": -0.17, "C38": 0.36, "C39": 0.03, "O43": -1.11}, "work_function_eV": {"the_layer_alone": 4.84, "with_it": 3.58}, "wavenumbers_cm-1": "95i 34 46 72 79 86 93 101 109 138 144 154 159 163 166 171 179 190 196 202 218 221 235 238 241 245 253 257 269 278 279 285 298 313 349 364 369 391 395 418 439 446 450 461 504 512 533 543 559 577 626 627 633 645 744 753 782 814 820 831 871 922 923 934 940 986 986 996 998 1004 1007 1007 1010 1011 1012 1039 1066 1131 1140 1154 1177 1203 1242 1257 1266 1333 1343 1345 1348 1348 1349 1350 1373 1401 1405 1412 1413 1414 1416 1418 1420 1425 1426 1428 1431 1449 1472 1520 2894 2903 2906 2911 2932 2946 2982 2983 2984 2988 2989 2998 3018 3025 3025 3028 3034 3040 3046 3052 3107", "to_the_nearest_spectators_Å": ["H42–H(l) 2.15", "H28–H(l) 2.16", "H32–H(l) 2.36"], "structure_Å": "Mo1 0.00 0.00 2.09; C2 5.21 -4.69 3.29; H3 4.56 -4.68 4.18; H4 6.16 -4.19 3.55; H5 5.43 -5.73 3.02; C6 4.54 -3.98 2.16; O7 3.52 -4.69 1.56; C8 4.52 -2.53 2.08; H9 5.38 -2.13 2.63; C10 3.42 -1.53 2.04; C11 3.56 -0.46 3.10; H12 2.94 0.42 2.87; H13 3.24 -0.86 4.07; H14 4.61 -0.12 3.18; O15 2.09 -1.98 1.92; C16 0.73 -0.36 6.40; H17 0.31 0.61 6.68; H18 1.83 -0.24 6.36; H19 0.48 -1.10 7.17; C20 0.22 -0.76 5.05; O21 0.51 0.06 4.09; C22 -0.50 -1.95 4.87; H23 -0.68 -2.56 5.75; C24 -1.02 -2.42 3.66; C25 -1.75 -3.73 3.62; H26 -1.95 -4.09 4.63; H27 -2.70 -3.63 3.07; H28 -1.15 -4.48 3.08; O29 -0.88 -1.79 2.52; C30 -2.92 3.06 3.00; H31 -2.65 2.91 4.06; H32 -3.17 4.12 2.86; H33 -3.80 2.45 2.77; C34 -1.73 2.64 2.15; O35 -1.61 1.24 2.20; C36 -0.54 3.45 2.33; H37 -0.71 4.40 2.85; C38 0.82 3.04 2.24; C39 1.83 3.75 3.11; H40 1.62 4.83 3.17; H41 1.76 3.31 4.12; H42 2.86 3.61 2.76; O43 1.16 1.71 2.03; Mo(s) -1.03 -1.39 0.06; Mo(s) -1.90 1.26 0.09; Mo(s) 1.67 -1.31 0.00; Mo(s) 0.90 1.27 -0.02; Mo(s) 5.35 -3.79 0.07; Mo(s) 2.49 -3.84 -0.04; Mo(s) 3.57 -6.40 0.01; Mo(s) 4.37 -1.28 -0.02; Mo(s) -2.80 3.78 -0.02; Mo(s) -0.06 3.86 0.08; H(l) 3.94 2.98 1.01; H(l) -1.57 -4.84 0.99; H(l) -2.47 5.50 1.08"}}, "notes": ["The two faces' tops are bound in unlike ways, so their difference includes a change of path."], "run_times": ["a search for a fragment's layers with the learned potential PET-MAD (142 atoms): 2,122 s on 16 vCPUs (AMD EPYC).", "anneals by molecular dynamics, and relaxations with a learned potential, and not DFT (116 atoms): 119 s on one shared H100.", "relaxations with a learned potential, and not DFT (116 atoms): 2 s on one shared H100.", "rev-vdW-DF2 relaxation of a slab in our DFT code, 4 runs (116 atoms): 77 to 88 s each on 16 vCPUs (AMD EPYC).", "rev-vdW-DF2 single point on a slab in our DFT code, with a search for lower electronic states, 2 runs (116 atoms): 53 to 385 s each on 16 vCPUs (AMD EPYC).", "a search for a fragment's poses with the learned potential PET-MAD (143 atoms): 2,936 s on 16 vCPUs (AMD EPYC).", "a search for a step's saddles with the learned potential PET-MAD, 2 runs (143 to 159 atoms): 4,425 to 4,518 s each on 16 vCPUs (AMD EPYC, Intel Xeon).", "a search for a fragment's poses among spectators with the learned potential PET-MAD (159 atoms): 2,736 s on 16 vCPUs (AMD EPYC).", "rev-vdW-DF2 search for a saddle and its ends in our DFT code, with the learned potential PET-MAD choosing the steps (159 atoms): 1,635 s on 16 vCPUs (AMD EPYC).", "a run of our DFT code that needed more memory, 2 runs (116 to 159 atoms): 225 to 600 s each on 16 vCPUs (AMD EPYC).", "rev-vdW-DF2 single point on a slab in our DFT code, with a search for lower electronic states, 2 runs (116 to 159 atoms): 285 to 463 s each on 32 vCPUs (AMD EPYC).", "r²SCAN+rVV10 single point on a slab in our DFT code, with a search for lower electronic states, 2 runs (116 to 159 atoms): 352 to 512 s each on 16 vCPUs (AMD EPYC).", "optB88-vdW single point on a slab in our DFT code, with a search for lower electronic states, 2 runs (116 to 159 atoms): 93 to 155 s each on 16 vCPUs (AMD EPYC).", "RPBE single point on a slab in our DFT code, with a search for lower electronic states, 2 runs (116 to 159 atoms): 80 to 429 s each on 16 vCPUs (AMD EPYC, Intel Xeon).", "rev-vdW-DF2 force constants of an adsorbate by finite differences in our DFT code, 8 runs (159 atoms): 1,562 to 1,853 s each on 16 vCPUs (AMD EPYC, Intel Xeon)."]}